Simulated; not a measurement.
{"series": "Guests put into the same voids of amorphous TaB₂, in which only the guest changes", "guest": "K", "host": "amorphous TaB₂", "what": "One extra K atom, put in turn into each cell's roomiest void and the roomiest that lies 4.5 Å or more from that, and the lowest way that was found out of the place in which it comes to rest. That can be the site of a host atom, which it has pushed away. These are single hops, often uphill or with neighbours moving too, and not a path across the film.", "method": "Plane-wave PAW DFT in our DFT code, in neutral cells at the host's own lattice, with a Gaussian smearing of 0.1 eV and no vibrational terms. r²SCAN relaxed the atoms to about 0.025 eV/Å, and ran climbing-image elastic bands to 0.06, at the one k-point (¼, ¼, ¼) and without the program's default test that a top has only one unstable direction. Its energies are single points with a search for lower electronic states, on a shifted 2×2×2 mesh, with a smooth cutoff centred on 510 eV, and are extrapolated to no smearing. PBEsol and RPBE have the same structures, scaled to the host's volume in that functional, with no relaxation or search of their own, so a very low barrier can come out negative. They start from r²SCAN's state, or for a foreign guest from V to Ni afresh, with a moment on it.", "search": "The learned potential PET-MAD-S 1.6 let the guest fall, up to six times, to any lower state that it found within 2 Å or behind a barrier under 0.3 eV. It then pulled it in up to 16 directions until it rested in a well 2 Å or more away, and relaxed up to six of those paths. r²SCAN ran up to four of the lowest. From r²SCAN's start, another learned potential then made bands to up to 32 points around the guest, and r²SCAN ran up to three of the lowest. Where r²SCAN met a lower start, both searches proposed again from there, for up to six rounds in all. r²SCAN's lowest band from the last start that moves the guest 1.8 Å or more is given, with any that ends in a well preferred.", "definitions": "The solution energy is the cell's with the guest, less the host's and that of an atom of the guest's element. Where the host relaxed to a lower state once the guest was taken out, that state is the reference (host_settled_by_eV). The barrier is the path's top over its start, and the top over the element is the sum of those two. Any settling of the glass along the path counts in its top and end. An element's reference is its crystal, relaxed in each functional: body-centred cubic K. A rate is (kT/h) exp(−barrier/kT), with that prefactor assumed, for a guest that is already at the start. It ignores the hop back, and so is no rate of diffusion. Neighbours lie within 0.45 Å of the sum of the two covalent radii. Charges and volumes are Bader's, and are null where the program warned of unstable basins at or beside the guest, and for Be, whose charges proved erratic. Moments are Hirshfeld's, and in a host that is otherwise no magnet a small one on the cell alone may be an artefact. atoms_near lists those within 3.6 Å of the guest, by their x, y and z from it in Å. band is at the one k-point, and gives each image's distance of the guest from its start in Å, and its energy in eV. Of the other bands, an unfinished one was usually stopped as too high, so its top is no saddle, and one to no well ends under 0.05 eV below its top. band's_warnings are the program's own codes. estimated_change_at_a_relaxed_volume_eV comes from the pressures and the bulk modulus, and isn't included in any value.", "lab_check": "This missed its check. It rests on three loose measurements of Cu's activation energy, with a mark of 25% on average. The last probably includes the energy of solution, and our mean top over the element is 58% under it. We found no value that we could use for amorphous Ta–N, Ta–Si–N, Ti–Si–N, W–N or a carbide. In 32 scored cases in metallic glasses the same barrier was on average 53% off, and too low in all. So these single hops' barriers and rates shouldn't be taken for those of long-range diffusion. No solution energy was checked.", "known_errors": "Sites differ, so in nitrides and carbides a case's mean solution energy has a standard error of about 0.24 eV (34% of its typical size), and its mean barrier one of 0.23 eV (18%). In other hosts those are 0.16 eV (26%) and 0.18 eV (16%). A missed path leaves a barrier too high, and a missed site leaves a solution energy too high and usually its barrier too low. A settling of the glass that no run exposed counts as binding, and leaves a solution energy too low. The later rounds of the search lowered the first round's top by over 0.1 eV in 161 of 791 voids. In 5% of hops the motion across the top is chiefly the host's, so the barrier of the guest's own step may differ. In 15 cases, a search twice as hard from another seed moved 90 solution energies by a mean of 0.24 eV (31% of their mean size): 22 down and 14 up by over 0.1 eV, and at worst by 2.0. It moved 88 barriers by a mean of 0.29 eV (22% of their mean size): 22 down and 24 up by over 0.1 eV, and at worst by 2.5. It moved those 15 cases' mean barriers by a mean of 0.16 eV (12% of their mean size). Going from the one k-point to the mesh moved 1309 barriers of voids and vacancies by a mean of 0.05 eV (5% of their mean size), and a 3×3×3 mesh then moved 16 voids' barriers by a mean of 0.02 eV (1% of their mean size). VASP's r²SCAN, on the same structures, differed from 23 barriers by a mean of 0.005 eV (0.5% of their mean size). The test of a top's order left 13 voids' barriers unchanged, 12 of them in metallic glasses. Three more, in trial cells of nitrides, gave no comparison, as the repeat found a lower start. No larger cell was tried.", "the_host": {"cells": "3 periodic cells with no surface, chosen from four or five for a low energy and no strong Bragg peak, though so small a cell can be partly ordered or demixed. Learned potentials quenched them from the melt (NEP89, under 1 GPa, at about 40 K/ps). The learned PET-MAD-S 1.6 annealed each briefly and kept whichever of 520 or more local disturbances, swaps of unlike atoms among them, lowered it, and r²SCAN relaxed it to about zero stress. Such a glass can still settle further, and a deposited film can be more porous, less pure or crystalline.", "atoms_in_a_cell": {"B": 80, "Ta": 40}, "in_r²SCAN_without_spin": {"density_g_cm3": 11.28, "one_cell's_rough_bulk_modulus_GPa": 250, "states_at_the_Fermi_level_per_eV_and_atom": 0.24, "mean_Bader_charges_e": {"B": -0.72, "Ta": 1.44}}}, "over_the_voids": {"solution_energy_eV": {"count": 6, "mean": {"r²SCAN": 5.22, "PBEsol": 4.9, "RPBE": 5.44}, "r²SCAN's_range": [3.62, 6.19], "r²SCAN's_standard_error": 0.46, "methods'_agreement_beyond_0.05_eV": {"on_each_member's_sign": {"agree": 6, "disagree": 0}, "on_each_pair's_order": {"agree": 14, "disagree": 0, "too_close_to_tell": 1}}}, "barrier_eV": {"count": 5, "mean": {"r²SCAN": 1.98, "PBEsol": 2.12, "RPBE": 1.88}, "r²SCAN's_range": [1.07], "r²SCAN's_standard_error": 0.35, "methods'_agreement_beyond_0.05_eV": {"on_each_member's_sign": {"agree": 5, "disagree": 0}, "on_each_pair's_order": {"agree": 9, "disagree": 0, "too_close_to_tell": 1}}}, "top_over_the_element_eV": {"count": 5, "mean": {"r²SCAN": 7.44, "PBEsol": 7.27, "RPBE": 7.57}, "r²SCAN's_range": [6.18], "r²SCAN's_standard_error": 0.51, "methods'_agreement_beyond_0.05_eV": {"on_each_member's_sign": {"agree": 5, "disagree": 0}, "on_each_pair's_order": {"agree": 9, "disagree": 1}}}}, "voids": [{"cell": 1, "solution_energy_eV": {"r²SCAN": 6.02, "PBEsol": 5.56, "RPBE": 6.17}, "barrier_eV": {"r²SCAN": 1.31, "PBEsol": 1.5, "RPBE": 1.22}, "top_over_the_element_eV": {"r²SCAN": 7.32, "PBEsol": 7.06, "RPBE": 7.39}, "end_over_start_eV": {"r²SCAN": 0.46, "PBEsol": 0.48, "RPBE": 0.47}, "log10_of_the_hop's_rate_per_s": {"100 °C": {"r²SCAN": -4.7, "PBEsol": -7.4, "RPBE": -3.6, "spread": 3.8}, "400 °C": {"r²SCAN": 3.4, "PBEsol": 1.9, "RPBE": 4.0, "spread": 2.1}}, "in_r²SCAN": {"start's_distance_from_the_void_Å": 0.7, "at_the_start": {"neighbours": {"B": {"count": 11, "shortest_Å": 2.38, "mean_Å": 2.61}, "Ta": {"count": 10, "shortest_Å": 2.51, "mean_Å": 3.27}}, "charge_e": 0.46, "volume_Å³": 11.2, "moment_μB": 0.0, "atoms_near": "B -1.85 -1.42 -0.48; B -0.78 0.19 2.25; B -2.04 0.51 1.19; B 2.42 -0.17 0.46; B 0.42 1.48 -1.94; Ta 1.67 -0.86 -1.66; B -0.94 1.80 1.60; B 1.87 -1.82 0.51; B 1.85 1.01 1.63; B 0.78 2.31 1.32; Ta -2.15 0.79 -1.60; B -0.11 0.13 -2.85; B -3.03 -0.43 0.16; Ta 2.24 2.06 -0.54; Ta -0.12 -3.14 -0.13; Ta 1.27 -1.20 2.64; Ta -0.49 3.17 -0.61; Ta -2.04 -1.71 1.99; Ta -1.31 -2.00 -2.55"}, "host_atoms_displaced_over_1_Å_at_the_start": {}, "rise_in_the_cell's_pressure_on_insertion_GPa": 3.85, "estimated_change_at_a_relaxed_volume_eV": {"solution_energy": -0.21, "barrier": -0.28}, "at_the_top": {"neighbours": {"B": {"count": 10, "shortest_Å": 2.31, "mean_Å": 2.7}, "Ta": {"count": 10, "shortest_Å": 2.94, "mean_Å": 3.43}}, "charge_e": 0.55, "volume_Å³": 12.9, "moment_μB": 0.0, "atoms_near": "B -0.80 0.00 2.17; B -1.68 -1.12 1.23; B 1.84 1.09 -1.11; B 1.23 -0.18 -2.09; B -0.44 -2.44 0.61; B 0.35 1.34 2.42; B -0.34 -0.29 -2.84; Ta 0.05 -2.39 -1.71; Ta 0.78 2.84 0.33; Ta -2.18 1.90 -0.88; B -2.77 0.43 1.19; B -1.87 -0.95 -2.23; B 0.63 -0.26 3.04; Ta 2.80 -1.17 -0.79; Ta -1.64 2.28 1.94; Ta 0.42 2.02 -2.74; B -3.10 0.04 -1.68; B 2.03 1.94 2.20"}, "moving_most_across_the_top": "the guest", "at_the_end": {"neighbours": {"B": {"count": 10, "shortest_Å": 2.41, "mean_Å": 2.62}, "Ta": {"count": 8, "shortest_Å": 2.37, "mean_Å": 3.25}}, "charge_e": 0.48, "volume_Å³": 11.8, "moment_μB": 0.0}, "jump_Å": 2.55, "neighbours_left_behind": 10, "other_atoms_that_moved_over_1_Å": ["Ta 2.2", "B 1.5"], "band": [[0.0, 0.0], [0.0, 0.8], [0.1, 0.64], [0.2, 1.1], [0.3, 0.74], [0.6, 0.72], [1.6, 1.27], [2.2, 1.12], [2.5, 0.62], [2.5, 0.45]], "moved_with_spin": false, "rise_in_the_cell's_pressure_from_start_to_top_GPa": 2.0}}, {"cell": 1, "no_barrier": "The search confirmed no path to another well. That sets no bound on its barrier.", "solution_energy_eV": {"r²SCAN": 3.99, "PBEsol": 3.65, "RPBE": 4.21}, "in_r²SCAN": {"start's_distance_from_the_void_Å": 1.3, "at_the_start": {"neighbours": {"B": {"count": 14, "shortest_Å": 2.49, "mean_Å": 2.82}, "Ta": {"count": 10, "shortest_Å": 3.06, "mean_Å": 3.57}}, "charge_e": 0.64, "volume_Å³": 13.4, "moment_μB": 0.0, "atoms_near": "B 0.46 -1.00 -2.23; B -0.53 2.51 0.14; B 0.08 -0.02 2.64; B 0.12 2.23 -1.43; B 1.96 -1.54 1.11; B 1.69 0.04 2.19; B -1.62 -2.18 -0.57; B -1.06 -1.15 2.34; B -0.17 -2.42 -1.47; B 1.16 2.59 -0.18; B -2.72 -0.80 -0.66; Ta 0.15 -2.92 0.91; B 1.90 -0.16 -2.43; B -3.05 0.31 0.75; B -2.22 0.15 2.29; Ta -2.40 1.68 -1.30; Ta 0.67 2.36 2.09; Ta 2.25 -2.20 -1.24; B -0.95 1.23 3.17"}, "host_atoms_displaced_over_1_Å_at_the_start": {"B": 4, "Ta": 1}, "rise_in_the_cell's_pressure_on_insertion_GPa": 3.73, "estimated_change_at_a_relaxed_volume_eV": {"solution_energy": -0.19}}}, {"cell": 2, "solution_energy_eV": {"r²SCAN": 6.19, "PBEsol": 5.99, "RPBE": 6.36}, "barrier_eV": {"r²SCAN": 2.09, "PBEsol": 1.87, "RPBE": 2.04}, "top_over_the_element_eV": {"r²SCAN": 8.28, "PBEsol": 7.86, "RPBE": 8.4}, "end_over_start_eV": {"r²SCAN": 1.56, "PBEsol": 1.5, "RPBE": 1.46}, "log10_of_the_hop's_rate_per_s": {"100 °C": {"r²SCAN": -15.3, "PBEsol": -12.4, "RPBE": -14.7, "spread": 2.9}, "400 °C": {"r²SCAN": -2.5, "PBEsol": -0.9, "RPBE": -2.1, "spread": 1.6}}, "in_r²SCAN": {"start's_distance_from_the_void_Å": 0.8, "at_the_start": {"neighbours": {"B": {"count": 7, "shortest_Å": 2.51, "mean_Å": 2.73}, "Ta": {"count": 10, "shortest_Å": 2.57, "mean_Å": 3.27}}, "charge_e": 0.49, "volume_Å³": 12.9, "moment_μB": 0.0, "atoms_near": "B 2.03 -1.38 0.53; B -2.22 0.95 0.75; Ta -0.81 2.35 -0.67; B -0.43 -1.98 1.64; Ta 0.36 -2.45 -0.92; B 1.46 1.70 -1.63; B 2.61 0.29 1.02; B -1.22 2.07 1.58; B 2.41 1.75 -0.01; Ta 1.09 2.09 1.99; Ta -2.58 -1.30 1.19; Ta 0.07 0.38 -3.12; Ta 2.88 -0.37 -1.42; Ta -0.98 -0.15 3.29; B -1.32 -3.22 0.62; B 1.49 3.19 -0.63; B -1.93 1.65 -2.54"}, "host_atoms_displaced_over_1_Å_at_the_start": {"B": 6}, "rise_in_the_cell's_pressure_on_insertion_GPa": 5.38, "estimated_change_at_a_relaxed_volume_eV": {"solution_energy": -0.45, "barrier": 0.07}, "at_the_top": {"neighbours": {"B": {"count": 9, "shortest_Å": 2.46, "mean_Å": 2.89}, "Ta": {"count": 8, "shortest_Å": 2.41, "mean_Å": 3.06}}, "charge_e": 0.43, "volume_Å³": 12.3, "moment_μB": 0.0, "atoms_near": "Ta 1.04 -2.16 0.17; B -0.31 0.95 2.25; Ta 0.85 0.82 -2.19; B -0.05 -1.83 -1.96; Ta -0.10 2.69 0.38; B 0.78 -0.97 2.48; B -1.25 2.01 -1.50; Ta -1.81 -0.92 2.16; B 1.76 -1.35 -1.99; B 2.11 2.03 -0.57; Ta -2.92 0.89 -0.12; B 2.43 -0.92 1.63; B -1.70 0.79 -2.48; B -1.20 -0.85 -2.82; Ta -1.95 -2.48 -0.63; B -0.77 -2.94 1.45; Ta 3.50 -0.03 -0.35"}, "moving_most_across_the_top": "B, 2.5 Å from the guest", "at_the_end": {"neighbours": {"B": {"count": 11, "shortest_Å": 2.53, "mean_Å": 2.91}, "Ta": {"count": 7, "shortest_Å": 2.49, "mean_Å": 2.97}}, "charge_e": 0.46, "volume_Å³": 12.6, "moment_μB": 0.0}, "jump_Å": 1.98, "neighbours_left_behind": 9, "other_atoms_that_moved_over_1_Å": ["B 1.6", "B 1.4", "B 1.1"], "band": [[0.0, 0.0], [0.6, 0.55], [1.0, 1.59], [1.3, 2.04], [1.4, 1.76], [1.4, 0.86], [1.4, 1.03], [1.4, 1.24], [1.7, 1.33], [1.9, 1.37], [2.0, 1.47]], "band's_warnings": ["neb_end_point"], "moved_with_spin": false, "rise_in_the_cell's_pressure_from_start_to_top_GPa": -0.47}}, {"cell": 2, "solution_energy_eV": {"r²SCAN": 3.62, "PBEsol": 3.58, "RPBE": 4.02}, "barrier_eV": {"r²SCAN": 2.57, "PBEsol": 3.02, "RPBE": 2.46}, "top_over_the_element_eV": {"r²SCAN": 6.18, "PBEsol": 6.61, "RPBE": 6.48}, "end_over_start_eV": {"r²SCAN": 1.77, "PBEsol": 1.86, "RPBE": 1.6}, "log10_of_the_hop's_rate_per_s": {"100 °C": {"r²SCAN": -21.8, "PBEsol": -28.0, "RPBE": -20.4, "spread": 7.6}, "400 °C": {"r²SCAN": -6.1, "PBEsol": -9.5, "RPBE": -5.3, "spread": 4.2}}, "in_r²SCAN": {"start's_distance_from_the_void_Å": 1.4, "at_the_start": {"neighbours": {"B": {"count": 13, "shortest_Å": 2.52, "mean_Å": 2.8}, "Ta": {"count": 10, "shortest_Å": 2.66, "mean_Å": 3.3}}, "charge_e": 0.54, "volume_Å³": 12.2, "moment_μB": 0.0, "atoms_near": "B -1.98 1.41 -0.68; B -2.08 1.34 0.96; B -1.92 -1.83 -0.11; Ta 0.29 -2.48 0.92; Ta -0.09 1.73 -2.04; B 1.30 -0.54 2.29; B -0.40 -0.76 2.55; B -1.87 -1.14 -1.58; B 1.10 -2.01 -1.44; B 2.04 1.06 -1.64; B 2.19 -1.81 -0.24; B -1.72 0.39 2.26; Ta 2.73 0.85 0.59; Ta 0.18 1.57 2.52; B -2.02 0.36 -2.16; B 2.36 -1.43 1.40; B 1.16 2.83 0.69; Ta -0.05 -0.69 -3.18"}, "host_atoms_displaced_over_1_Å_at_the_start": {"B": 4, "Ta": 1}, "rise_in_the_cell's_pressure_on_insertion_GPa": 4.7, "estimated_change_at_a_relaxed_volume_eV": {"solution_energy": -0.34, "barrier": -0.59}, "at_the_top": {"neighbours": {"B": {"count": 11, "shortest_Å": 2.48, "mean_Å": 2.89}, "Ta": {"count": 8, "shortest_Å": 2.71, "mean_Å": 3.16}}, "charge_e": 0.55, "volume_Å³": 13.2, "moment_μB": 0.0, "atoms_near": "B -0.53 2.42 -0.01; B -0.36 0.82 -2.43; B -0.18 -2.32 1.29; Ta -2.49 0.99 0.42; B 2.60 -0.43 -0.70; Ta 1.82 -1.41 1.55; B -0.56 2.25 1.55; B 0.07 -0.84 -2.66; Ta 1.32 -2.16 -1.19; B -2.83 -1.20 -0.34; B -0.67 -2.23 -2.05; B -0.22 1.32 2.81; Ta -0.97 -0.82 2.87; B -2.58 -1.26 1.30; Ta 1.29 2.63 -1.42; Ta 1.89 0.41 -2.62; B 1.12 0.19 3.09; Ta -2.25 -0.60 -2.53; B -2.12 -2.45 -1.25"}, "moving_most_across_the_top": "the guest", "at_the_end": {"neighbours": {"B": {"count": 10, "shortest_Å": 2.5, "mean_Å": 2.73}, "Ta": {"count": 9, "shortest_Å": 2.61, "mean_Å": 3.19}}, "charge_e": null, "moment_μB": 0.0}, "jump_Å": 2.4, "neighbours_left_behind": 11, "other_atoms_that_moved_over_1_Å": ["B 2.9", "B 2.0", "B 1.7", "B 1.4", "B 1.3", "Ta 1.3", "B 1.3", "Ta 1.0"], "band": [[0.0, 0.0], [0.1, 0.43], [0.5, 1.63], [0.7, 1.83], [0.5, 1.82], [1.9, 2.46], [2.0, 1.45], [2.1, 1.69], [2.2, 2.21], [2.4, 2.12], [2.4, 1.93]], "band's_warnings": ["neb_end_point"], "other_bands'_tops_eV": ["3.63", "5.37 (unfinished)"], "moved_with_spin": false, "rise_in_the_cell's_pressure_from_start_to_top_GPa": 3.12}}, {"cell": 3, "solution_energy_eV": {"r²SCAN": 5.5, "PBEsol": 5.02, "RPBE": 5.65}, "barrier_eV": {"r²SCAN": 1.07, "PBEsol": 1.18, "RPBE": 0.97}, "top_over_the_element_eV": {"r²SCAN": 6.57, "PBEsol": 6.2, "RPBE": 6.63}, "end_over_start_eV": {"r²SCAN": -1.25, "PBEsol": -1.09, "RPBE": -1.27}, "log10_of_the_hop's_rate_per_s": {"100 °C": {"r²SCAN": -1.6, "PBEsol": -3.1, "RPBE": -0.2, "spread": 2.9}, "400 °C": {"r²SCAN": 5.1, "PBEsol": 4.3, "RPBE": 5.9, "spread": 1.6}}, "in_r²SCAN": {"start's_distance_from_the_void_Å": 0.6, "at_the_start": {"neighbours": {"B": {"count": 12, "shortest_Å": 2.56, "mean_Å": 2.81}, "Ta": {"count": 8, "shortest_Å": 2.34, "mean_Å": 3.19}}, "charge_e": 0.48, "volume_Å³": 12.1, "moment_μB": 0.0, "atoms_near": "Ta -0.60 -0.21 -2.25; B -0.22 -0.08 2.55; B 1.49 -0.43 2.05; B -0.56 2.55 0.12; B 1.61 -2.05 -0.68; B -2.56 -0.41 0.78; B 1.91 -1.66 0.99; B -1.62 -1.12 1.96; B -0.61 2.18 -1.62; B -2.60 -0.56 -0.91; Ta 1.18 1.76 1.91; Ta -0.80 -2.87 -0.35; Ta 3.04 -0.01 0.04; Ta -2.03 1.47 1.80; B 2.03 0.63 -2.28; B 0.69 1.65 -2.62; B 0.58 -2.38 -2.09; Ta 1.85 2.77 -0.94; B 1.43 -3.16 0.61"}, "host_atoms_displaced_over_1_Å_at_the_start": {"B": 2}, "rise_in_the_cell's_pressure_on_insertion_GPa": 3.76, "estimated_change_at_a_relaxed_volume_eV": {"solution_energy": -0.21, "barrier": -0.09}, "at_the_top": {"neighbours": {"B": {"count": 13, "shortest_Å": 2.41, "mean_Å": 2.9}, "Ta": {"count": 9, "shortest_Å": 2.57, "mean_Å": 3.36}}, "charge_e": 0.56, "volume_Å³": 13.1, "moment_μB": 0.0, "atoms_near": "B 0.47 -2.29 -0.58; Ta -1.87 0.02 -1.77; B 0.56 -0.23 2.50; B 1.00 0.96 -2.19; B 1.27 -1.54 1.69; B -2.59 -0.74 0.33; Ta -0.06 2.00 2.19; B -1.53 2.52 0.34; B 0.45 -2.82 0.95; B -0.49 1.77 -2.39; B -1.21 0.00 2.77; Ta 2.47 0.83 1.64; B -0.58 -2.40 -1.88; Ta 0.71 2.92 -0.84; B 1.18 -2.23 -1.99; B -2.32 -1.14 1.94; B -1.72 2.41 -1.41; Ta -1.77 -2.77 0.01; B -0.18 0.47 -3.40"}, "moving_most_across_the_top": "Ta, 3.1 Å from the guest", "at_the_end": {"neighbours": {"B": {"count": 10, "shortest_Å": 2.48, "mean_Å": 2.67}, "Ta": {"count": 9, "shortest_Å": 2.96, "mean_Å": 3.33}}, "charge_e": 0.55, "volume_Å³": 12.7, "moment_μB": 0.0}, "jump_Å": 2.69, "neighbours_left_behind": 12, "other_atoms_that_moved_over_1_Å": ["Ta 2.6", "B 1.3"], "band": [[0.0, 0.0], [0.4, 0.51], [0.5, 0.15], [0.6, 0.0], [0.7, 0.19], [0.9, 0.61], [1.2], [1.5, -0.22], [1.8, -0.72], [2.4, -1.3], [2.7, -1.44]], "moved_with_spin": false, "rise_in_the_cell's_pressure_from_start_to_top_GPa": 0.74}}, {"cell": 3, "solution_energy_eV": {"r²SCAN": 6.02, "PBEsol": 5.63, "RPBE": 6.23}, "barrier_eV": {"PBEsol": 3.01, "RPBE": 2.72}, "top_over_the_element_eV": {"PBEsol": 8.64, "RPBE": 8.95}, "end_over_start_eV": {"r²SCAN": 0.51, "PBEsol": 0.59, "RPBE": 0.41}, "log10_of_the_hop's_rate_per_s": {"100 °C": {"r²SCAN": -25.7, "PBEsol": -27.8, "RPBE": -23.9, "spread": 3.9}, "400 °C": {"r²SCAN": -8.2, "PBEsol": -9.4, "RPBE": -7.2, "spread": 2.2}}, "in_r²SCAN": {"start's_distance_from_the_void_Å": 0.7, "at_the_start": {"neighbours": {"B": {"count": 10, "shortest_Å": 2.38, "mean_Å": 2.62}, "Ta": {"count": 11, "shortest_Å": 2.37, "mean_Å": 3.37}}, "charge_e": 0.45, "volume_Å³": 11.3, "moment_μB": 0.0, "atoms_near": "Ta 1.09 -2.04 0.52; B -2.02 -0.01 -1.25; B 2.38 0.20 0.38; B 1.43 1.57 1.18; B -0.81 1.19 2.02; B -1.56 1.68 -1.00; B -1.08 -1.49 -1.73; B -1.48 -0.49 2.05; B 0.64 -1.80 -1.90; Ta 1.94 1.92 -1.07; Ta -0.59 0.41 -2.95; B -0.83 -2.14 2.00; Ta -2.70 1.08 0.89; Ta -2.44 -1.96 0.22; B -0.45 2.45 -1.94; Ta -0.16 3.19 0.48; B 1.72 0.53 -2.85; Ta 2.94 -0.93 -1.59; B 3.17 -1.21 0.81"}, "host_atoms_displaced_over_1_Å_at_the_start": {"B": 1}, "rise_in_the_cell's_pressure_on_insertion_GPa": 4.29, "estimated_change_at_a_relaxed_volume_eV": {"solution_energy": -0.27, "barrier": -0.26}, "at_the_top": {"neighbours": {"B": {"count": 10, "shortest_Å": 2.45, "mean_Å": 2.69}, "Ta": {"count": 10, "shortest_Å": 2.38, "mean_Å": 3.35}}, "charge_e": 0.49, "volume_Å³": 12.0, "moment_μB": 0.0, "atoms_near": "Ta 1.70 1.52 0.67; B 0.14 -2.43 -0.32; B -1.55 -1.93 -0.06; B -1.11 2.20 -0.44; B 1.56 -0.34 1.94; Ta -1.79 0.54 -1.77; B -2.17 1.33 0.49; B -2.57 -0.38 0.25; B 0.93 -1.88 -1.68; B 0.54 0.92 2.71; B 2.95 0.02 -0.56; Ta 2.45 -1.92 0.02; B 0.26 3.11 -0.41; Ta 0.35 -2.40 2.02; Ta 0.64 2.07 -2.46; Ta -0.72 2.73 1.97; B 2.83 1.45 -1.43; B -1.16 0.68 3.30"}, "moving_most_across_the_top": "B, 2.7 Å from the guest", "at_the_end": {"neighbours": {"B": {"count": 12, "shortest_Å": 2.45, "mean_Å": 2.88}, "Ta": {"count": 8, "shortest_Å": 2.51, "mean_Å": 3.14}}, "charge_e": 0.52, "volume_Å³": 12.5, "moment_μB": 0.0}, "jump_Å": 2.26, "neighbours_left_behind": 9, "other_atoms_that_moved_over_1_Å": ["B 2.1", "B 1.8", "B 1.2", "Ta 1.1"], "band": [[0.0, 0.0], [0.1, 1.31], [0.1, 2.7], [0.1, 2.34], [0.4, 2.76], [1.2, 2.87], [1.7, 2.95], [1.9, 1.62], [2.2, 1.01], [2.2, 0.79], [2.3, 0.39]], "other_bands'_tops_eV": ["1.52 (to no well)", "3.85 (unfinished)", "3.95 (unfinished)"], "moved_with_spin": false, "rise_in_the_cell's_pressure_from_start_to_top_GPa": 1.72}}], "run_times": ["a search for paths on the learned potential PET-MAD-S 1.6 (121 atoms): 4,235 s on 16 vCPUs (AMD EPYC).", "r²SCAN relaxations and elastic bands in our DFT code, for a guest in a void, 8 runs (121 atoms): 12 to 120 s each on one H100.", "searches for saddles and their ends with a learned potential, and not DFT, 6 runs (121 atoms): 3 to 58 s each on one shared H100.", "searches for lower electronic states, and single points in r²SCAN, PBEsol and RPBE, in our DFT code, 6 runs (121 atoms): 27 to 75 s each on one H100.", "a search for paths on the learned potential PET-MAD-S 1.6 (121 atoms): 913 s on 4 vCPUs (AMD EPYC).", "r²SCAN relaxation of an element's crystal in our DFT code (1 atoms): 8 s on 8 vCPUs (AMD EPYC).", "PBEsol relaxation of an element's crystal in our DFT code (1 atoms): 7 s on 8 vCPUs (AMD EPYC).", "RPBE relaxation of an element's crystal in our DFT code (1 atoms): 8 s on 8 vCPUs (AMD EPYC).", "searches for lower electronic states, and single points in r²SCAN, PBEsol and RPBE, in our DFT code, 3 runs (120 atoms): 27 to 29 s each on one H200."]}